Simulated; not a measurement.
{"formula": "C10H11ClN2OS", "space_group": "P-1", "property": "spin–orbit splittings at the band edges", "method": {"name": "r²SCAN with spin–orbit coupling", "program": "dft", "known_error": "In our tests on 11 semiconductors with no atom heavier than tellurium, r²SCAN's split-off energies were typically 5% under the measured ones (in Carrier and Wei, arXiv:cond-mat/0403409), while its gaps are usually too narrow, and its spin splittings have had only one test against measurement (Sakano et al., arXiv:1205.3005)."}, "notes": ["The bands, and so the gap, were made self-consistent with spin–orbit coupling, with no atom moved.", "The crystal has an inversion, which with time reversal keeps every level twofold, so no band's spins are split.", "Coordinates of k are in the reciprocal axes of the conventional cell.", "The remaining notes are on the crystal's structure and ground state.", "In a crystal of molecules, the gap in r²SCAN+rVV10 was typically 35 to 45% narrower than by G₀W₀ in our tests."], "values": {"r²SCAN_gap_without_the_coupling_eV": 3.16, "r²SCAN_gap_with_the_coupling_eV": 3.16, "valence_top_at": "Γ", "conduction_bottom_at": "zone-boundary point k = (0.5, 0, −0.5)", "valence_spin_splitting_meV": 0, "valence_spin_splitting_coefficient_α_eV_Å": 0, "conduction_spin_splitting_meV": 0, "conduction_spin_splitting_coefficient_α_eV_Å": 0}, "structure": {"cell": {"a": 5.744, "b": 10.104, "c": 10.34, "alpha": 111.51, "beta": 101.25, "gamma": 97.17}, "sites": [["C", "2i", 0.0296, 0.4804, 0.1925], ["C", "2i", 0.0561, 0.7775, 0.9545], ["C", "2i", 0.1145, 0.6584, 0.8561], ["C", "2i", 0.1159, 0.0689, 0.7566], ["C", "2i", 0.1496, 0.244, 0.9977], ["C", "2i", 0.2357, 0.5005, 0.1447], ["C", "2i", 0.2964, 0.3819, 0.0471], ["C", "2i", 0.336, 0.2742, 0.3618], ["C", "2i", 0.3906, 0.8954, 0.7113], ["C", "2i", 0.4538, 0.7852, 0.586], ["H", "2i", 0.0195, 0.4262, 0.7337], ["H", "2i", 0.1684, 0.8859, 0.995], ["H", "2i", 0.1427, 0.9316, 0.5618], ["H", "2i", 0.1814, 0.1874, 0.2903], ["H", "2i", 0.2742, 0.6742, 0.818], ["H", "2i", 0.3467, 0.6091, 0.1825], ["H", "2i", 0.2928, 0.6979, 0.5218], ["H", "2i", 0.3552, 0.0811, 0.9335], ["H", "2i", 0.3842, 0.3439, 0.3079], ["H", "2i", 0.456, 0.3946, 0.0081], ["H", "2i", 0.4992, 0.161, 0.4829], ["O", "2i", 0.4885, 0.9227, 0.8374], ["N", "2i", 0.2164, 0.1237, 0.898], ["N", "2i", 0.2107, 0.9607, 0.6704], ["S", "2i", 0.1164, 0.8765, 0.321], ["Cl", "2i", 0.2335, 0.3843, 0.5113]], "relaxed_in": "r²SCAN+rVV10", "starting_structure": "a measured one from the Crystallography Open Database"}, "ground_state": {"method": "r²SCAN+rVV10", "program": "dft", "energy_above_hull_meV_per_atom": 215, "magnetic_order": "none"}, "notes_on_the_results": {"notes": ["Without the coupling, neither edge is a threefold level that lies clear of the other bands, so no split-off energy is given.", "The remaining notes are on the crystal's structure and ground state.", "Its volume ends 7% smaller than in the measured structure from which it began. The calculation leaves out thermal and zero-point expansion."]}, "run_times": {"this_property": ["r²SCAN single point, 2 runs (52 atoms): 9 s (24 k-points) and 17 s (96 k-points) on 16 vCPUs (AMD EPYC).", "r²SCAN single point with band energies, 3 runs (52 atoms, 24 k-points): from 15 s (bands at 30 k-points) to 21 s (bands at 84 k-points) on 16 vCPUs (AMD EPYC), summing to 56 s.", "r²SCAN+SOC single point with band energies (52 atoms, 24 k-points, with a search for the band edges over many further k-points): 27 s on 16 vCPUs (AMD EPYC).", "Together these used 29 vCPU-minutes."]}}